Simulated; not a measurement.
{"formula": "C8H9FN6O", "space_group": "P-1", "property": "spin–orbit splittings at the band edges", "method": {"name": "r²SCAN with spin–orbit coupling", "program": "dft", "known_error": "In our tests on 11 semiconductors with no atom heavier than tellurium, r²SCAN's split-off energies were typically 5% under the measured ones (in Carrier and Wei, arXiv:cond-mat/0403409), while its gaps are usually too narrow, and its spin splittings have had only one test against measurement (Sakano et al., arXiv:1205.3005)."}, "notes": ["The bands, and so the gap, were made self-consistent with spin–orbit coupling, with no atom moved.", "The crystal has an inversion, which with time reversal keeps every level twofold, so no band's spins are split.", "Coordinates of k are in the reciprocal axes of the conventional cell.", "The remaining notes are on the crystal's structure and ground state.", "In a crystal of molecules, the gap in r²SCAN+rVV10 was typically 35 to 45% narrower than by G₀W₀ in our tests."], "caution": "The crystal's structure or ground state is in some doubt; see the notes after the results.", "values": {"r²SCAN_gap_without_the_coupling_eV": 3.17, "r²SCAN_gap_with_the_coupling_eV": 3.17, "valence_top_at": "zone-boundary point k = (0, 0.5, 0)", "conduction_bottom_at": "Γ", "valence_spin_splitting_meV": 0, "valence_spin_splitting_coefficient_α_eV_Å": 0, "conduction_spin_splitting_meV": 0, "conduction_spin_splitting_coefficient_α_eV_Å": 0}, "structure": {"cell": {"a": 6.359, "b": 7.028, "c": 11.344, "alpha": 112.03, "beta": 103.77, "gamma": 94.97}, "sites": [["C", "2i", 0.0392, 0.2837, 0.1968], ["C", "2i", 0.0357, 0.7905, 0.3062], ["C", "2i", 0.0996, 0.3115, 0.3252], ["C", "2i", 0.182, 0.8101, 0.8835], ["C", "2i", 0.2569, 0.28, 0.8749], ["C", "2i", 0.3075, 0.3339, 0.6908], ["C", "2i", 0.2757, 0.8131, 0.6967], ["C", "2i", 0.4017, 0.3399, 0.8155], ["H", "2i", 0.0096, 0.7292, 0.5253], ["H", "2i", 0.1282, 0.8322, 0.0599], ["H", "2i", 0.269, 0.3679, 0.3879], ["H", "2i", 0.318, 0.2803, 0.9726], ["H", "2i", 0.3062, 0.8686, 0.465], ["H", "2i", 0.3504, 0.9354, 0.337], ["H", "2i", 0.4078, 0.3811, 0.6373], ["H", "2i", 0.3903, 0.9555, 0.0715], ["H", "2i", 0.4226, 0.6145, 0.137], ["O", "2i", 0.4122, 0.8459, 0.6398], ["N", "2i", 0.0395, 0.2179, 0.8178], ["N", "2i", 0.0924, 0.2691, 0.6292], ["N", "2i", 0.0566, 0.7365, 0.6225], ["N", "2i", 0.2394, 0.8603, 0.0136], ["N", "2i", 0.2515, 0.8604, 0.3709], ["N", "2i", 0.3334, 0.8517, 0.8274], ["F", "2i", 0.1879, 0.3336, 0.141]], "relaxed_in": "r²SCAN+rVV10", "starting_structure": "a measured one from the Crystallography Open Database"}, "ground_state": {"method": "r²SCAN+rVV10", "program": "dft", "energy_above_hull_meV_per_atom": 184, "magnetic_order": "none"}, "notes_on_the_results": {"notes": ["Without the coupling, neither edge is a threefold level that lies clear of the other bands, so no split-off energy is given.", "The remaining notes are on the crystal's structure and ground state.", "The crystal's relaxation moved far from the starting structure.", "Its volume ends 9% smaller than in the measured structure from which it began. The calculation leaves out thermal and zero-point expansion."]}, "run_times": {"this_property": ["r²SCAN single point, 2 runs (50 atoms): 6 s (24 k-points) and 12 s (96 k-points) on 16 vCPUs (AMD EPYC).", "r²SCAN single point with band energies, 3 runs (50 atoms, 24 k-points): from 14 s (bands at 44 k-points) to 43 s (bands at 108 k-points) on 16 vCPUs (Intel Xeon), summing to 72 s.", "r²SCAN+SOC single point with band energies (50 atoms, 24 k-points, with a search for the band edges over many further k-points): 29 s on 16 vCPUs (AMD EPYC).", "Together these used 32 vCPU-minutes."]}}